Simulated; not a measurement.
{"formula": "Na4Sc3NpSe8", "space_group": "R-3m", "property": "Mössbauer parameters", "of": {"nucleus": "237Np"}, "method": {"name": "r²SCAN", "program": "dft", "known_error": "In our tests its isomer shifts missed 6 measured ones by 6 mm/s on average, of a range of 92."}, "notes": ["The parameters are for atoms at rest. They are calculated with harder PAW data than usual. Velocities are for the γ ray of 59.54 keV. The coupling is eQVzz, for the ground level's tabulated quadrupole moment Q of +3886 mb (Stone, IAEA, INDC(NDS)-0833, 2021).", "The isomer shift is against NpAl₂, from the density at the nucleus by a straight line that is fitted to the measured shifts of 6 sites. So few sites, of which only one is in a metal, make the known error itself unsure. The one of Np(VI) was missed by 16 mm/s when it was left out of the fit. We haven't compared this nucleus's calculated couplings with measured ones.", "Spin–orbit coupling is left out, which can move the gradients at and beside Np. In our tests it moved some heavy elements' by next to nothing, and Bi's in Bi₂Se₃ by over half.", "The gradients are those of the magnetic state, whose order, uneven filling of the orbitals or slight distortion can give a site a gradient or an asymmetry that the structure's symmetry forbids.", "The remaining notes are on the crystal's structure and ground state.", "A partly filled 5f shell has several states in r²SCAN, and a calculation can end in one that is up to 0.1 eV per atom above the lowest, with another gap and another ranking of the magnetic orders.", "The ground state's moments on neptunium are the spins alone, without the orbital moments that spin–orbit coupling brings. The real moments on neptunium, and their order, may be quite different, or they may vanish.", "r²SCAN puts the filled 5f levels of neptunium too high and the empty ones too low, so the real gap may be much wider than r²SCAN's.", "With spin–orbit coupling a gap in r²SCAN is usually too narrow, so it needn't be nearer the real one than the gap without.", "r²SCAN can choose the wrong magnetic order, or give one to a crystal that really has none."], "caution": "The crystal's structure or ground state is in some doubt; see the notes after the results.", "values": {"sites": {"Np": {"isomer_shift_mm_per_s": 19, "quadrupole_coupling_mm_per_s": null}}}, "structure": {"cell": {"a": 8.03, "c": 20.691}, "sites": [["Na", "3a", 0, 0, 0], ["Na", "9e", 0.5, 0, 0], ["Sc", "9d", 0.5, 0, 0.5], ["Np", "3b", 0, 0, 0.5], ["Se", "6c", 0, 0, 0.2393], ["Se", "18h", 0.1586, 0.8414, 0.0916]], "relaxed_in": "r²SCAN", "starting_structure": "a calculated one from the Alexandria database"}, "ground_state": {"method": "r²SCAN", "program": "dft", "energy_above_hull_meV_per_atom": 18, "magnetic_order": "antiferromagnetic"}, "notes_on_the_results": {"notes": ["At Np the calculation gives a quadrupole coupling eQVzz of +21.79 mm/s, from Vzz = +11.1 along c and η = 0.03, with Vzz in 10²¹ V/m².", "No quadrupole coupling is given as a value, since the f shell may be partly filled, and this calculation can't be relied on for which of its orbitals are filled.", "No hyperfine field is given, since at Np it usually comes mostly from the 5f electrons' orbital moment, which needs spin–orbit coupling.", "The remaining notes are on the crystal's structure and ground state.", "The ground state's band edges weren't searched for again with spin–orbit coupling, so its gap with that may be too wide."]}, "run_times": {"this_property": ["r²SCAN single point with electric field gradients (32 atoms, 64 k-points, spin-polarised, 800 eV cutoff): 9.9 min on 16 vCPUs (Intel Xeon)."]}}